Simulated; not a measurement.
{"formula": "BaZr2S4", "space_group": "Cmcm", "property": "Bader charges", "method": {"name": "r²SCAN, with Bader's analysis of the density", "program": "our DFT code", "known_error": "In our tests on over 100 crystals, our DFT code's and VASP's mean charges of an element differed by 0.01 e in the median, and by about 0.3 e at most, in perchlorates, where our DFT code's match a calculation with all the electrons."}, "notes": ["Sites are numbered by element in the order of the structure's list, and are given only where an element's atoms differ by 0.05 e or more.", "A Bader charge is not an oxidation state: in a salt it's usually smaller, and in an alloy it also counts how the atoms share the space.", "Our own script averages the atoms' charges, and gives any maximum of the density on a bond between two like atoms of a non-metal or metalloid to those atoms.", "Electrons between the atoms, as in an electride, count as an atom's unless the density has a maximum there."], "values": {"mean_charges_e": {"Ba": 1.46, "Zr": 1.94, "S": -1.33}, "charges_of_unlike_sites_e": {"S1": -1.48, "S2": -1.27, "S3": -1.29}, "mean_basin_volumes_Å3": {"Ba": 24.4, "Zr": 13.9, "S": 26.6}}, "structure": {"cell": {"a": 3.92, "b": 12.433, "c": 13.018}, "sites": [["Ba", "4c", 0, 0.1167, 0.25], ["Zr", "8f", 0, 0.3782, 0.0594], ["S", "4a", 0, 0, 0], ["S", "4c", 0, 0.4241, 0.25], ["S", "8f", 0, 0.2621, 0.6056]], "relaxed_in": "r²SCAN", "starting_structure": "a calculated one from the Alexandria database"}, "ground_state": {"method": "r²SCAN", "program": "our DFT code", "energy_above_hull_meV_per_atom": 67, "magnetic_order": "none"}, "run_times": {"this_property": ["Our DFT code, r²SCAN single point with Bader charges (14 atoms, 324 k-points): 19 s on 16 vCPUs (Intel Xeon)."]}}